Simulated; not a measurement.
{"title": "Surface group's replacement, on α-cristobalite SiO₂(101) with 4.9 NH₂ per nm²: H₂O₂ replaces a surface NH₂ with OOH, releasing NH₃", "sort": "surface group's replacement", "process": "Steps of this sort occur in a surface's treatment before or during atomic layer deposition. These molecules and this surface are one of many combinations that were calculated for comparison, and need not be a working process.", "equation": "NH₂* + H₂O₂ → OOH* + NH₃", "notation": "A star marks what is bound to the surface.", "surface": "α-cristobalite SiO₂(101) with 4.9 NH₂ per nm²", "molecules": ["H₂O₂, hydrogen peroxide", "NH₃, ammonia"], "series": [{"series": "on several surfaces: H₂O₂ replaces a surface NH₂ with OOH, releasing NH₃", "what_changes": "the surface", "here": "α-cristobalite SiO₂(101) with 4.9 NH₂ per nm²"}, {"series": "on α-cristobalite SiO₂(101) with 4.9 NH₂ per nm²: HY replaces a surface NH₂ with Y, releasing NH₃", "what_changes": "the molecule HY", "here": "H₂O₂"}], "method": {"slab": "The slab was cut from the bulk crystal, with two sheets of tetrahedra. Its lowest layers are held at the bulk's places, and their cut bonds are capped with H. Its top was annealed with the learned potential PET-MAD-S 1.6, and r²SCAN+rVV10 then chose among several forms. The cell has r²SCAN+rVV10's own lattice constants. Its top sheet keeps the crystal's tilts. In r²SCAN+rVV10 another pattern of tilts is lower, by 9 meV for each NH₂. For this record DFT relaxed all but the 40 held atoms of the slab's 120 (Si₃₂N₈H₂₄O₅₆), in a periodic cell of 12.86 by 12.86 Å at 99° (1.63 nm²) that is 25 Å high. Any DFT that went into making the slab beforehand, as for its lattice constants, was done in our DFT code, another plane-wave PAW code.", "dft": "Plane-wave PAW DFT in VASP 6.6.1, with a cutoff of 500 eV, the Γ point alone, Gaussian smearing of 0.01 eV and a dipole correction. Each gas is one molecule in a box, at the same cutoff. The PAW datasets are VASP's H_GW, N_GW_new, O_GW_new and Si, whose projectors are applied in real space on slabs. Structures were converged on r²SCAN+rVV10's own forces, to 0.03 eV/Å unless a doubt says otherwise, by our optimiser, in which a learned potential only chooses the next point. Each energy is then a single point from a fresh start, with its total moment held at a whole number. Where a closed shell on a slab had orbitals that polarise easily, or a narrow gap, a start with opposed moments was tried too, and a triplet if that won, if the gap was narrow or, in r²SCAN+rVV10, if one atom had filled and empty levels close together. A molecule with a small gap was tried at other total moments. Other methods began from r²SCAN+rVV10's moments, and on a slab kept an open shell's total. The lowest state is given, and that search can miss a lower one. The values in HSE06-D3(BJ), rev-vdW-DF2 and RPBE are such single points on r²SCAN+rVV10's structures, and not those methods' own minima or saddles. RPBE has no dispersion term, so can put a state that dispersion binds, as it does a large adsorbed molecule, far too high. Short launches in RPBE start each run, seed its spins, and print the charges of r²SCAN+rVV10's orbitals, which they then hold still. Their energies and forces, of which VASP can warn, aren't used.", "search": "Paths were searched with the potential PET-MAD (PET-MAD-S 1.6, learned from r²SCAN without spin), with D3(BJ) added. From 4 choices of reacting atoms it relaxed 224 poses with the bonds half made, tried to climb from 32 of them to saddles, and drove the bonds from 20 other starts, and found 40 paths, repeats included. The choices were of these sorts: in place of an NH₂ bonded to one Si, with the molecule's hydrogen going straight to the NH₂; in place of an NH₂ bonded to one Si, with the molecule's proton passed on by an NH₂ bonded to one Si. A second learned potential made 164 further searches for saddles and relaxed 200 poses of the adsorbed gas. The path that is given began as the second potential's proposal. 7 of the lowest paths were then tried in DFT. The record gives one that runs downhill from the gas if there is one, and otherwise the lowest, preferring those without side reactions. Each saddle has a negative curvature in DFT, and was followed down on both sides. A lower path, or another reaction altogether, may exist. Any barrier between the gas and the path's start wasn't searched for in DFT.", "clusters": "A value “on a cluster” is the slab's in HSE06-D3(BJ), plus the named method's less HSE06-D3(BJ)'s on H7NO5Si, which is cut from each structure around the reacting atoms, with H on its 3 cut bonds. A gas is its own cluster. Those runs are PySCF's, all-electron and scalar-relativistic (X2C), with density fitting and no counterpoise correction. The functionals are in x2c-TZVPPall with added diffuse functions, and the VV10 and rVV10 terms are evaluated on densities that were converged without them. CCSD(T) is on restricted Hartree–Fock orbitals in x2c-TZVPPall, with a frozen core, and without the empty natural orbitals that MP2 and HSE06 hardly fill. MP2 adds those orbitals and the step to x2c-QZVPPall with diffuse functions, without extrapolating. Whatever the cluster leaves out, such as most of a molecule's binding by dispersion, stays the hybrid's. As a test of the cut, the change from r²SCAN+rVV10 to HSE06-D3(BJ) in the barrier differs by 0.02 eV between cluster and slab, or 2% of that value. In six other cases, ωB97M-V's values on a cluster lay a mean 0.07 eV (6%) from its values on the whole slab in our DFT code, mostly binding more, and 0.19 eV (25%) for one adsorption.", "zero_point_terms": "They are harmonic, from the vibrations of 11 atoms at and around the reacting bonds, with all the others held. Each is for r²SCAN+rVV10's own states, and needn't suit a method whose value is between others. DFT's are from central differences of 0.03 Å, which soften the turning of an X–H, so that a free H₂'s or HF's reads up to about 200i cm⁻¹. "}, "known_errors": ["This sort of step hasn't been checked against measurements. Where 17 of our saddles' energies from the gas were set against experiments, mostly for small molecules on silicon and metals, r²SCAN+rVV10 was off by 0.38 eV on average (70% of their mean size), and too low in 16. On the same structures the error was 0.30 eV (55%) in rev-vdW-DF2, 0.28 eV (51%) in RPBE. These checks, and any counts of repeated searches, are from calculations in our DFT code, another code. On our DFT code's structures for 81 cases, VASP's barriers and energies differed from that code's by a mean 0.016 eV in r²SCAN+rVV10 (1.4% of their mean size), by 0.009 eV or less in HSE06-D3(BJ) and RPBE (under 1%), and by 0.031 eV in rev-vdW-DF2 (3%). In the 38 quickest of 64 cases that were repeated whole, r²SCAN+rVV10's values differed by a median 0.013 eV (1%). But three of those searches ended with another path or site, and had values up to fourfold, or 1.5 eV, apart.", "In 97 random steps of this kind, searched with one potential, a second search with twice the tries found a path more than 0.1 eV lower, or one with no barrier, in 16, where barriers averaged 0.9 eV. Three slower ones hadn't ended, and neither search can find a mechanism that wasn't among its routes.", "In our DFT code, a finer k-mesh moved barriers and reaction energies by under 0.01 eV on average (under 1%), and by 0.17 eV at most.", "Energies are electronic ones, extrapolated to no smearing, with no zero-point, thermal or entropy terms and no spin–orbit coupling. They hold for this slab and coverage, and the slab's size wasn't varied for this case."], "reacting_bonds": {"site_and_mechanism": "in place of an NH₂ bonded to one Si, with the molecule's hydrogen going straight to the NH₂", "bonds_to_form": ["H123–N112", "Si84–O121"], "bonds_to_break": ["O121–H123"], "bonds_free_to_break_or_stay": ["Si84–N112"]}, "outcome": "Two saddles were found on the path.", "values": [{"quantity": "barrier", "definition": "The energy of saddle 1 less that of the adsorbed complex. It's the path's largest rise from a minimum to a later saddle. The path itself starts 0.17 eV above the latter, and no barrier between those two was calculated. In rev-vdW-DF2, another of the path's saddles or minima gives a larger value, which is the one given.", "eV": {"r²SCAN+rVV10": 1.26, "CCSD(T) on a cluster": 1.46, "HSE06-D3(BJ)": 1.36, "rev-vdW-DF2": 1.29, "RPBE": 1.36, "ωB97M-V on a cluster": 1.39}, "agreement": "The slab's 3 methods with dispersion span 0.10 eV, or 8% of r²SCAN+rVV10's value.", "zero_point_term_to_add_eV": {"r²SCAN+rVV10": -0.08}}, {"quantity": "saddle's energy from the gas", "definition": "The energy of saddle 1 less that of the reactants apart. It's negative where the saddle lies below the gas's level. In rev-vdW-DF2, another of the path's saddles or minima gives a larger value, which is the one given.", "eV": {"r²SCAN+rVV10": 0.44, "CCSD(T) on a cluster": 0.74, "HSE06-D3(BJ)": 0.62, "rev-vdW-DF2": 0.54, "RPBE": 1.09, "ωB97M-V on a cluster": 0.67}, "agreement": "The slab's 3 methods with dispersion agree on the sign, and span 0.18 eV, or 41% of r²SCAN+rVV10's value. RPBE, without dispersion, has the same sign as r²SCAN+rVV10.", "zero_point_term_to_add_eV": {"r²SCAN+rVV10": 0.0}}, {"quantity": "reverse barrier", "definition": "The energy of saddle 1 less that of the path's end. It's the largest such rise on the way back from the path's end. In rev-vdW-DF2, another of the path's saddles or minima gives a larger value, which is the one given.", "eV": {"r²SCAN+rVV10": 1.43, "CCSD(T) on a cluster": 1.68, "HSE06-D3(BJ)": 1.5, "rev-vdW-DF2": 1.42, "RPBE": 1.52, "ωB97M-V on a cluster": 1.58}, "agreement": "The slab's 3 methods with dispersion span 0.08 eV, or 6% of r²SCAN+rVV10's value.", "zero_point_term_to_add_eV": {"r²SCAN+rVV10": -0.05}}, {"quantity": "adsorption energy", "definition": "The energy of the adsorbed complex less that of the reactants apart. It's negative where the gas binds, before it reacts. Only places near the reacting sites were searched.", "eV": {"r²SCAN+rVV10": -0.82, "CCSD(T) on a cluster": -0.71, "HSE06-D3(BJ)": -0.74, "rev-vdW-DF2": -0.75, "RPBE": -0.27, "ωB97M-V on a cluster": -0.72}, "agreement": "The slab's 3 methods with dispersion agree on the sign, and span 0.08 eV, or 10% of r²SCAN+rVV10's value. RPBE, without dispersion, has the same sign as r²SCAN+rVV10.", "zero_point_term_to_add_eV": {"r²SCAN+rVV10": 0.08}}, {"quantity": "reaction energy", "definition": "The energy of the products apart less that of the reactants apart. It's negative where the step releases energy. The surface after was relaxed from this path's end, and may not be in its lowest form.", "eV": {"r²SCAN+rVV10": -0.67, "CCSD(T) on a cluster": -0.61, "HSE06-D3(BJ)": -0.55, "rev-vdW-DF2": -0.6, "RPBE": -0.39, "ωB97M-V on a cluster": -0.59}, "agreement": "The slab's 3 methods with dispersion agree on the sign, and span 0.12 eV, or 18% of r²SCAN+rVV10's value. RPBE, without dispersion, has the same sign as r²SCAN+rVV10.", "zero_point_term_to_add_eV": {"r²SCAN+rVV10": -0.01}}, {"quantity": "reaction energy before anything leaves", "definition": "The energy of the path's end less that of the reactants apart.", "eV": {"r²SCAN+rVV10": -0.99, "CCSD(T) on a cluster": -0.94, "HSE06-D3(BJ)": -0.87, "rev-vdW-DF2": -0.88, "RPBE": -0.43, "ωB97M-V on a cluster": -0.91}, "agreement": "The slab's 3 methods with dispersion agree on the sign, and span 0.12 eV, or 12% of r²SCAN+rVV10's value. RPBE, without dispersion, has the same sign as r²SCAN+rVV10.", "zero_point_term_to_add_eV": {"r²SCAN+rVV10": 0.05}}, {"quantity": "desorption energy of what leaves", "definition": "The energy of the products apart less that of the path's end. It includes the surface's relaxation afterwards, and no barrier to it was searched for.", "eV": {"r²SCAN+rVV10": 0.32, "CCSD(T) on a cluster": 0.32, "HSE06-D3(BJ)": 0.33, "rev-vdW-DF2": 0.28, "RPBE": 0.04, "ωB97M-V on a cluster": 0.32}, "agreement": "The slab's 3 methods with dispersion agree on the sign, and span 0.05 eV, or 16% of r²SCAN+rVV10's value. RPBE, without dispersion, has the same sign as r²SCAN+rVV10.", "zero_point_term_to_add_eV": {"r²SCAN+rVV10": -0.06}}], "rate_constants": {"about": "log₁₀ of rates in s⁻¹ over one saddle at one site, by harmonic transition-state theory. Each takes its method's energies, and r²SCAN+rVV10's quantum vibrations of the atoms that the zero-point terms cover, with those under 50 cm⁻¹ raised to that. The spread is that of the methods with dispersion. It isn't the whole error, since tunnelling, other paths, anharmonic motion and the other atoms' entropy are left out. None is given where a barrier is too low for the theory, or from a molecule that the method binds by under 3kT. They haven't been checked against measurements, and aren't rates of growth or etching.", "tables": [{"of": "From the gas over saddle 1. It's for a free site and an ideal gas at 1 Torr, and holds while adsorbed molecules mostly desorb again. None is given where they would mostly fill the site. In rev-vdW-DF2 another saddle or minimum gives a larger rise, so there the step is probably slower.", "rates": [{"celsius": 100, "log10_per_second": {"r²SCAN+rVV10": -4.8, "CCSD(T) on a cluster": -9.0, "HSE06-D3(BJ)": -7.3, "rev-vdW-DF2": -4.9, "RPBE": -13.6, "ωB97M-V on a cluster": -8.0}, "spread_in_decades": 4.2}, {"celsius": 200, "log10_per_second": {"r²SCAN+rVV10": -3.6, "CCSD(T) on a cluster": -6.9, "HSE06-D3(BJ)": -5.6, "rev-vdW-DF2": -3.7, "RPBE": -10.5, "ωB97M-V on a cluster": -6.1}, "spread_in_decades": 3.3}, {"celsius": 300, "log10_per_second": {"r²SCAN+rVV10": -2.8, "CCSD(T) on a cluster": -5.5, "HSE06-D3(BJ)": -4.4, "rev-vdW-DF2": -2.9, "RPBE": -8.5, "ωB97M-V on a cluster": -4.8}, "spread_in_decades": 2.7}, {"celsius": 400, "log10_per_second": {"r²SCAN+rVV10": -2.2, "CCSD(T) on a cluster": -4.5, "HSE06-D3(BJ)": -3.6, "rev-vdW-DF2": -2.3, "RPBE": -7.1, "ωB97M-V on a cluster": -3.9}, "spread_in_decades": 2.3}]}, {"of": "From the adsorbed complex over saddle 1. The molecule can desorb instead, so this doesn't rank gases by how readily they react. In rev-vdW-DF2 another saddle or minimum gives a larger rise, so there the step is probably slower.", "rates": [{"celsius": 100, "log10_per_second": {"r²SCAN+rVV10": -3.7, "CCSD(T) on a cluster": -6.4, "HSE06-D3(BJ)": -5.1, "rev-vdW-DF2": -2.8, "RPBE": -5.1, "ωB97M-V on a cluster": -5.5}, "spread_in_decades": 3.6}, {"celsius": 200, "log10_per_second": {"r²SCAN+rVV10": -0.4, "CCSD(T) on a cluster": -2.5, "HSE06-D3(BJ)": -1.4, "rev-vdW-DF2": 0.4, "RPBE": -1.5, "ωB97M-V on a cluster": -1.8}, "spread_in_decades": 2.9}, {"celsius": 300, "log10_per_second": {"r²SCAN+rVV10": 1.8, "CCSD(T) on a cluster": 0.1, "HSE06-D3(BJ)": 0.9, "rev-vdW-DF2": 2.4, "RPBE": 0.9, "ωB97M-V on a cluster": 0.7}, "spread_in_decades": 2.3}, {"celsius": 400, "log10_per_second": {"r²SCAN+rVV10": 3.4, "CCSD(T) on a cluster": 1.9, "HSE06-D3(BJ)": 2.6, "rev-vdW-DF2": 3.9, "RPBE": 2.6, "ωB97M-V on a cluster": 2.4}, "spread_in_decades": 2.0}]}, {"of": "Backwards from the path's end over saddle 1. The molecule can desorb instead, so this doesn't rank gases by how readily they react. In rev-vdW-DF2 another saddle or minimum gives a larger rise, so there the step is probably slower.", "rates": [{"celsius": 100, "log10_per_second": {"r²SCAN+rVV10": -7.0, "CCSD(T) on a cluster": -10.4, "HSE06-D3(BJ)": -7.9, "rev-vdW-DF2": -5.5, "RPBE": null, "ωB97M-V on a cluster": -9.0}, "spread_in_decades": 4.9}, {"celsius": 200, "log10_per_second": {"r²SCAN+rVV10": -3.1, "CCSD(T) on a cluster": -5.8, "HSE06-D3(BJ)": -3.9, "rev-vdW-DF2": -2.0, "RPBE": null, "ωB97M-V on a cluster": -4.8}, "spread_in_decades": 3.8}, {"celsius": 300, "log10_per_second": {"r²SCAN+rVV10": -0.6, "CCSD(T) on a cluster": -2.9, "HSE06-D3(BJ)": -1.2, "rev-vdW-DF2": 0.3, "RPBE": null, "ωB97M-V on a cluster": -2.0}, "spread_in_decades": 3.2}, {"celsius": 400, "log10_per_second": {"r²SCAN+rVV10": 1.1, "CCSD(T) on a cluster": -0.8, "HSE06-D3(BJ)": 0.6, "rev-vdW-DF2": 1.9, "RPBE": null, "ωB97M-V on a cluster": 0.0}, "spread_in_decades": 2.7}]}]}, "notes": ["Where two minima follow each other on the path, the saddle between them wasn't located. They can differ in conformation or in bonding.", "A separate search over sites and conformers found no product of this equation alone that lies more than 0.05 eV below this path's.", "HSE06-D3(BJ)'s exact exchange is on VASP's coarser grid (PRECFOCK = Fast). "], "states": {"about": "All of these are r²SCAN+rVV10's, unless a key names another method. An atom's number is its place in the cell, and a bonded neighbour is any atom within about 1.3 times the sum of the covalent radii, which at a saddle can be a mere contact. Energies count from the surface before the step, with any arriving gas far away. An imaginary wavenumber is from DFT's curvature along a direction that the optimiser's model gave, so its size is roughly a lower limit. Stiff vibrations are the harmonic ones above 1300 cm⁻¹, of the atoms around the reacting bonds alone. A slab's gap and edges are those of the whole thin slab at its k-points, surface states and underside included, so they aren't the material's own. Where a molecule has no bound empty level, its LUMO is a state of its box. The dipole is the whole cell's, and is positive where its positive end is on top. Bader's charges are from VASP's smooth valence density, in basins that critic2 found, and in tests lay up to 0.23 e from those of our DFT code (about 6% of Si's, and 10% of H's). ", "in_order": [{"state": "the surface before the step", "is": "a minimum", "lengths_Å": {"Si84–N112": 1.71}, "stiff_vibrations_per_cm": [1560, 3467, 3614], "bonded_neighbours_Å": {"Si84": "O79 1.62, O88 1.62, O60 1.63, N112 1.71", "N112": "H120 1.01, H116 1.02, Si84 1.71"}, "bader_charges_e": {"Si84": 3.21, "N112": -1.69}, "gap_eV": {"r²SCAN+rVV10": 5.43, "HSE06-D3(BJ)": 6.05}, "band_edges_from_the_vacuum_eV": {"r²SCAN+rVV10": {"highest_filled": -5.93, "lowest_empty": -0.5}, "HSE06-D3(BJ)": {"highest_filled": -6.7, "lowest_empty": -0.64}}, "dipole_e_Å": 1.29}, {"state": "the arriving gas", "is": "a molecule of H₂O₂", "lengths_Å": {"O121–H123": 0.97}, "stiff_vibrations_per_cm": [1327, 1430, 3727, 3729], "bonded_neighbours_Å": {"O121": "H123 0.97, O122 1.45", "H123": "O121 0.97"}, "bader_charges_e": {"O121": -0.61, "H123": 0.61}, "homo_lumo_gap_eV": {"r²SCAN+rVV10": 5.93, "HSE06-D3(BJ)": 7.35}}, {"state": "the adsorbed complex", "is": "a minimum off the path, the lowest that was found with the gas whole, which may lie at another site", "energy_eV": -0.82, "lengths_Å": {"O121–H123": 0.99, "H123–N112": 1.9, "H124–O87": 2.02}, "stiff_vibrations_per_cm": [1436, 1514, 1561, 3269, 3417, 3579, 3602], "bonded_neighbours_Å": {"O87": "Si63 1.63, Si83 1.64", "N112": "H120 1.01, H116 1.02, Si84 1.72", "O121": "H123 0.99, O122 1.46", "H123": "O121 0.99", "H124": "O122 0.97"}, "bader_charges_e": {"O87": -1.62, "N112": -1.67, "O121": -0.67, "H123": 0.64, "H124": 0.64, "sum over the atoms from the gas": -0.06}, "gap_eV": {"r²SCAN+rVV10": 5.29, "HSE06-D3(BJ)": 6.05}, "dipole_e_Å": 0.82}, {"state": "the path's start", "is": "a minimum", "energy_eV": -0.65, "lengths_Å": {"H123–N112": 1.99, "Si84–O121": 3.42, "O121–H123": 0.99, "Si84–N112": 1.71}}, {"state": "saddle 1", "is": "a saddle", "energy_eV": 0.44, "lengths_Å": {"H123–N112": 1.17, "Si84–O121": 2.25, "O121–H123": 1.38, "Si84–N112": 1.81}, "angles_deg": {"O121–H123–N112": 136, "Si84–N112–H123": 87, "H123–O121–Si84": 66, "N112–Si84–O121": 70}, "imaginary_wavenumber_per_cm": 826, "stiff_vibrations_per_cm": [1361, 1530, 1678, 1957, 3228, 3409, 3672], "bonded_neighbours_Å": {"Si84": "O79 1.62, O88 1.62, O60 1.67, O121 2.25, N112 1.81", "N112": "H120 1.02, H116 1.03, H123 1.17, Si84 1.81", "O121": "O122 1.46, Si84 2.25", "H123": "N112 1.17"}, "bader_charges_e": {"Si84": 3.2, "N112": -1.62, "O121": -0.67, "H123": 0.57}, "gap_eV": {"r²SCAN+rVV10": 3.83, "HSE06-D3(BJ)": 4.67}, "dipole_e_Å": 0.85}, {"state": "intermediate 1", "is": "a minimum", "energy_eV": -0.32, "lengths_Å": {"H123–N112": 1.02, "Si84–O121": 1.77, "O121–H123": 2.35, "Si84–N112": 1.92}}, {"state": "saddle 2", "is": "a saddle", "energy_eV": 0.41, "lengths_Å": {"H123–N112": 1.01, "Si84–O121": 1.68, "O121–H123": 2.48, "Si84–N112": 3.08}, "angles_deg": {"O121–H123–N112": 94, "Si84–N112–H123": 95, "H123–O121–Si84": 105, "N112–Si84–O121": 62}, "stiff_vibrations_per_cm": [1391, 1641, 1664, 3423, 3549, 3571, 3714], "bonded_neighbours_Å": {"Si84": "O79 1.61, O88 1.62, O60 1.62, O121 1.68", "N112": "H123 1.01, H120 1.01, H116 1.01", "O121": "O122 1.46, Si84 1.68", "H123": "N112 1.01"}, "bader_charges_e": {"Si84": 3.23, "N112": -1.32, "O121": -0.82, "H123": 0.4}, "gap_eV": {"r²SCAN+rVV10": 4.24, "HSE06-D3(BJ)": 5.03}, "dipole_e_Å": 0.94}, {"state": "intermediate 2", "is": "a minimum", "energy_eV": -0.61, "lengths_Å": {"H123–N112": 1.01, "Si84–O121": 1.66, "O121–H123": 2.49, "Si84–N112": 4.37}}, {"state": "the path's end", "is": "a minimum", "energy_eV": -0.99, "lengths_Å": {"H123–N112": 1.01, "Si84–O121": 1.65, "O121–H123": 5.4, "Si84–N112": 5.86}, "stiff_vibrations_per_cm": [1481, 1648, 1664, 2970, 3423, 3526, 3561], "bonded_neighbours_Å": {"Si84": "O88 1.61, O60 1.61, O79 1.62, O121 1.65", "N112": "H123 1.01, H116 1.02, H120 1.02", "O121": "O122 1.46, Si84 1.65", "H123": "N112 1.01"}, "bader_charges_e": {"Si84": 3.23, "N112": -1.29, "O121": -0.84, "H123": 0.42}, "gap_eV": {"r²SCAN+rVV10": 5.22, "HSE06-D3(BJ)": 5.91}, "dipole_e_Å": 0.92}, {"state": "the surface after the step", "is": "a minimum", "lengths_Å": {"Si84–O121": 1.66}, "stiff_vibrations_per_cm": [1460, 3083], "bonded_neighbours_Å": {"Si84": "O88 1.61, O60 1.61, O79 1.62, O121 1.66", "O121": "O122 1.47, Si84 1.66"}, "bader_charges_e": {"Si84": 3.23, "O121": -0.83}, "gap_eV": {"r²SCAN+rVV10": 5.52, "HSE06-D3(BJ)": 6.21}, "band_edges_from_the_vacuum_eV": {"r²SCAN+rVV10": {"highest_filled": -6.2, "lowest_empty": -0.67}, "HSE06-D3(BJ)": {"highest_filled": -6.96, "lowest_empty": -0.75}}, "dipole_e_Å": 0.96}, {"state": "the leaving gas", "is": "a molecule of NH₃", "lengths_Å": {"H123–N112": 1.01}, "stiff_vibrations_per_cm": [1665, 1666, 3453, 3574, 3577], "bonded_neighbours_Å": {"N112": "H120 1.01, H123 1.01, H116 1.01", "H123": "N112 1.01"}, "bader_charges_e": {"N112": -1.24, "H123": 0.42}, "homo_lumo_gap_eV": {"r²SCAN+rVV10": 6.21, "HSE06-D3(BJ)": 6.76}}]}, "structures": {"about": "Positions in Å of the reacting groups and the atoms that hold them, with the vacuum along +z. The slab is periodic in its plane, so two bonded atoms may be printed a cell apart. The minima and saddles are r²SCAN+rVV10's.", "the path's start": "O60 -0.11 4.71 11.75; O79 -1.54 6.84 12.34; Si84 -0.27 5.95 12.80; O88 1.10 6.81 12.82; N112 -0.61 5.55 14.43; H116 -1.57 5.23 14.55; H120 0.02 4.89 14.88; O121 -0.08 8.35 15.23; O122 -1.40 8.97 15.29; H123 -0.31 7.40 15.07; H124 -1.50 9.29 14.38", "saddle 1": "O60 -0.13 4.71 11.74; O79 -1.52 6.81 12.33; Si84 -0.25 5.95 12.84; O88 1.23 6.59 12.77; N112 -0.73 5.01 14.31; H116 -1.75 4.90 14.29; H120 -0.32 4.08 14.43; O121 -0.23 7.30 14.65; O122 -1.51 7.93 14.97; H123 -0.48 5.97 14.93; H124 -1.54 8.61 14.27", "saddle 2": "O60 0.06 4.76 12.00; O79 -1.39 6.88 12.37; Si84 -0.11 6.08 12.92; O88 1.30 6.87 12.82; N112 -1.46 3.81 14.52; H116 -2.40 4.16 14.64; H120 -1.47 2.81 14.39; O121 -0.14 6.21 14.60; O122 -1.47 6.39 15.16; H123 -0.95 4.00 15.38; H124 -1.35 7.30 15.49", "the path's end": "O60 -0.05 4.76 11.70; O79 -1.60 6.74 12.40; Si84 -0.24 5.94 12.78; O88 1.02 6.94 12.85; N112 -3.89 2.24 15.50; H116 -4.44 1.54 15.02; H120 -2.92 2.04 15.27; O121 -0.34 5.41 14.35; O122 -1.28 4.28 14.32; H123 -3.99 2.06 16.50; H124 -2.20 4.69 14.25"}, "run_times": ["search for the step's paths with the learned potential PET-MAD and D3(BJ) (124 atoms): 6,510 s on 16 vCPUs (AMD EPYC).", "first guesses at the step's saddles with the learned potential PET-MAD and D3(BJ) (124 atoms): 566 s on 16 vCPUs (AMD EPYC).", "searches for saddles and their ends with a learned potential, and not DFT, 3 runs (124 atoms): 16 to 266 s each on one shared H100.", "relaxations with a learned potential, and not DFT, 2 runs (120 to 124 atoms): 26 to 41 s each on one shared H100.", "checks of the proposed structures with the learned potential PET-MAD and D3(BJ), 2 runs (124 atoms): 44 to 232 s each on 8 vCPUs (AMD EPYC, Intel Xeon).", "search for the lowest product with the learned potential PET-MAD and D3(BJ) (124 atoms): 448 s on 16 vCPUs (AMD EPYC).", "single points of a molecule or a capped cluster in HSE06-D3(BJ), ωB97M-V, r²SCAN+rVV10, in a triple-zeta basis, in PySCF, 8 runs (4 to 14 atoms): 8 to 99 s each on 8 vCPUs (AMD EPYC, Intel Xeon).", "CCSD(T) of a molecule or a capped cluster in a triple-zeta basis, with MP2 in a quadruple-zeta one, in PySCF, 4 runs (4 to 10 atoms): 7 to 79 s each on 8 vCPUs (AMD EPYC, Intel Xeon).", "CCSD(T) of a molecule or a capped cluster in a triple-zeta basis, with MP2 in a quadruple-zeta one, in PySCF, 4 runs (14 atoms): 138 to 229 s each on 16 vCPUs (AMD EPYC, Intel Xeon)."]}